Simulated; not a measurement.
{"formula": "PdSe2", "space_group": "Pbca", "property": "a first look at the phonon spectrum and its stability", "method": {"name": "harmonic phonons in a learned potential, starting from the crystal as relaxed in r²SCAN+rVV10", "program": "the learned potential PET-OMat", "settings": {"potential": "PET-OMat"}, "run_in": "PET-OMat", "by_quantity": ["standard entropy: PET-OMat, harmonic, on a structure that the potential relaxed and DFT didn't, at 298 K", "heat capacity: PET-OMat, harmonic, at constant volume, on a structure that the potential relaxed and DFT didn't, at 298 K", "highest phonon at Γ without LO–TO splitting: PET-OMat, harmonic, on a structure that the potential relaxed and DFT didn't"], "in_general": "The potential, and not DFT, relaxes the crystal. Force constants come from moving each atom in a supercell. A potential has no electric fields or spins, so the LO–TO splitting is missing. In PET-MAD, 14 of 217 non-magnetic crystals known at room temperature have imaginary modes, and nine in ten of the stable ones' entropies lie within 8% of measured ones (CRC Handbook; Robie and Hemingway, 1995). The potential gives the forces, and no DFT is run. Our own scripts relax the crystal, and find the force constants and frequencies at the calculated wavevectors. phonopy interpolates, and the scripts sum over its modes.", "caveats": ["PET-OMat learned no dispersion forces, so the low modes that move whole layers, chains or molecules are unsure."]}, "notes": ["Dispersion: every mode's frequency in cm⁻¹ along three lines from Γ, in the reciprocal axes of the conventional cell, up to the wave that doubles the primitive cell. A point with * is interpolated."], "caution": "Some of these results are doubtful; see the notes after them.", "structure": {"cell": {"a": 5.772, "b": 5.898, "c": 7.707}, "sites": [["Pd", "4a", 0, 0, 0], ["Se", "8c", 0.1116, 0.1186, 0.4063]], "relaxed_in": "r²SCAN+rVV10", "starting_structure": "a measured one from the Crystallography Open Database"}, "values": {"has_no_imaginary_phonon_by_a_learned_potential": true, "lowest_optical_phonon_at_Γ_(negative_if_imaginary)_by_a_learned_potential_in_cm⁻¹": 12, "highest_phonon_at_Γ_without_the_LO_shift_by_a_learned_potential_in_cm⁻¹": 254, "lowest_phonon_among_the_waves_that_double_the_cell_(negative_if_imaginary)_by_a_learned_potential_in_cm⁻¹": 8, "most_imaginary_phonon_(negative_or_0_if_there_is_none)_by_a_learned_potential_in_cm⁻¹": 0, "top_of_the_phonon_spectrum_by_a_learned_potential_in_cm⁻¹": 259, "mean_phonon_frequency_by_a_learned_potential_in_cm⁻¹": 155, "ratio_of_the_lowest_phonon_gap's_upper_edge_to_its_lower_(1_if_there_is_no_gap)_by_a_learned_potential": 1, "zero-point_energy_by_a_learned_potential_in_meV_per_atom": 28.8, "vibrational_entropy_at_298_K_by_a_learned_potential_in_J/(K·mol_of_atoms)": 37.1, "harmonic_heat_capacity_at_298_K_by_a_learned_potential_in_J/(K·mol_of_atoms)": 23.6}, "notes_on_the_results": {"notes": ["Harmonic phonons in the learned potential PET-OMat, which learned PBE, from moving each atom in a supercell at least 16 Å across. The potential itself relaxed the crystal, to 25.08 Å³ per atom (15% more than in r²SCAN+rVV10, with c 14% longer), and every value here is for that structure, which DFT didn't relax. PET-OMat learned no dispersion forces, so the low modes that move whole layers, chains or molecules are unsure.", "Structure as PET-OMat, and not DFT, relaxed it: {\"group\": \"Pbca\", \"cell\": {\"a\": 5.773, \"b\": 5.928, \"c\": 8.796}, \"sites\": [[\"Pd\", \"4a\", 0, 0, 0], [\"Se\", \"8c\", 0.1111, 0.1195, 0.4159]]} Neighbours: Pd has 4 Se (2 at 2.46 and 2 at 2.47 Å) [PdSe₄ square, angles 86 to 94°]. Se has 1 Se at 2.42 Å and 2 Pd at 2.46 and 2.47 Å.", "Stability: no mode is imaginary at the wavevectors that were calculated, and the interpolation finds none between them, though it can miss a weak instability to a uniform strain. But the mode of 8 cm⁻¹ at q = (0, 0, 1/2) is within the calculation's noise of zero, and so might be imaginary. Here q is in the reciprocal axes of the conventional cell.", "At Γ the optical modes are at 12, 16, 27, 83, 85, 90, 91, 122, 122, 128, 130, 133, 134, 140, 140, 144, 148, 195, 196, 203, 204, 214, 215, 216, 217, 241, 242, 243, 244, 249, 249, 253 and 254 cm⁻¹. The whole spectrum's top is 259 cm⁻¹.", "On the zone's boundary, where a wave doubles the cell, the lowest mode at each point is 8 cm⁻¹ at q = (0, 0, 1/2), 30 cm⁻¹ at q = (1/2, 0, 0), 31 cm⁻¹ at q = (1/2, 0, 1/2), 36 cm⁻¹ at q = (0, 1/2, 0), 38 cm⁻¹ at q = (0, 1/2, 1/2), 52 cm⁻¹ at q = (1/2, 1/2, 0) and 53 cm⁻¹ at q = (1/2, 1/2, 1/2). The softest has 60% of its kinetic energy on Se and 40% on Pd, and moves the atoms mostly along b.", "The spectrum has no gap wider than 6 cm⁻¹.", "The mean frequency is 155 cm⁻¹. By element it is 145 for Pd and 160 for Se. At 298 K the root-mean-square displacement along one axis, averaged over all directions, is 0.141 Å for Pd and 0.142 Å for Se. No displacement here counts as a value, and each may be far off, since they rest on a mode that is too near zero beside the calculation's noise.", "The zero-point energy is 28.8 meV per atom, and the vibrational free energy, with it, is −33 meV per atom at 298 K, −179 at 600 K and −431 at 1000 K. At 298 K the entropy is 37.1 and the heat capacity at constant volume 23.6 J/(K·mol of atoms), which is 95% of 3R. These leave out anharmonicity, thermal expansion and any part of the electrons or spins.", "Along (ζ, 0, 0), ζ = 0: 0 (×3), 12, 16, 27, 83, 85, 90, 91, 122, 122, 128, 130, 133, 134, 140, 140, 144, 148, 195, 196, 203, 204, 214, 215, 216, 217, 241, 242, 243, 244, 249, 249, 253, 254; ζ = 1/4*: 13, 25, 41, 43, 44, 47, 81, 83, 89, 92, 109, 112, 120, 121, 132, 133, 149, 149, 157, 161, 183, 183, 200, 200, 216, 218, 224, 225, 238, 239, 244, 244, 249, 250, 256, 257; ζ = 1/2: 30 (×2), 32 (×2), 80 (×2), 80 (×2), 95 (×2), 99 (×2), 121 (×2), 123 (×2), 165 (×2), 166 (×2), 179 (×2), 181 (×2), 230 (×2), 230 (×2), 234 (×2), 234 (×2), 257 (×2), 258 (×2).", "Along (0, ζ, 0), ζ = 0: as above; ζ = 1/4*: 10, 26, 40, 44, 65, 66, 68, 70, 88, 91, 109, 110, 120, 123, 132, 132, 153, 153, 154, 158, 183, 185, 196, 197, 214, 215, 227, 228, 237, 238, 247, 248, 248, 249, 254, 254; ζ = 1/2: 36 (×2), 39 (×2), 78 (×2), 80 (×2), 90 (×2), 93 (×2), 127 (×2), 129 (×2), 168 (×2), 169 (×2), 173 (×2), 175 (×2), 222 (×2), 222 (×2), 243 (×2), 244 (×2), 253 (×2), 254 (×2).", "Along (0, 0, ζ), ζ = 0: as above; ζ = 1/4*: 4, 6, 10, 11, 15, 25, 84, 85, 90, 90, 122, 122, 128, 129, 134, 134, 140, 140, 144, 148, 195, 196, 203, 204, 214, 215, 216, 217, 241, 242, 242, 244, 249, 249, 253, 254; ζ = 1/2: 8 (×2), 11 (×2), 20 (×2), 85 (×2), 89 (×2), 122 (×2), 129 (×2), 134 (×2), 140 (×2), 146 (×2), 196 (×2), 204 (×2), 214 (×2), 217 (×2), 242 (×2), 243 (×2), 249 (×2), 254 (×2)."]}, "run_times": {"this_calculation": ["The learned potential PET-OMat, relaxation, and finite-displacement phonons in a supercell (192 atoms, 72 displacements): 43 s on 4 vCPUs (AMD EPYC).", "phonopy, phonon spectrum and thermal properties from given force constants (12 atoms): 2 s on 4 vCPUs (AMD EPYC).", "phonopy, phonon dispersion from given force constants (12 atoms): 2 s on 4 vCPUs (AMD EPYC).", "Together these used 3.1 vCPU-minutes."]}}